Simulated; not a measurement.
{"formula": "CuTeF6", "space_group": "P-1", "property": "magnetic ordering temperature, exchange couplings and magnons", "method": {"name": "r²SCAN+U (U = 3 eV on Cu) fit to collinear orders' energies, with a classical Monte Carlo", "program": "The DFT code and UppASD 6.0.2", "known_error": "Our tests had too few crystals with such spins to give its error."}, "notes": ["These values belong to the calculated collinear order, which may well not be the real one, and another order would have others.", "The couplings are from the energies of collinear orders, with the relaxed crystal held. 17 runs were made, in cells of up to 32 atoms. The k-meshes have 24 to 48 points.", "The Curie–Weiss temperature is much rougher than an ordering temperature, and can have the wrong sign where couplings compete.", "With the same couplings, quantum spins S would have mean-field and Curie–Weiss temperatures (S + 1)/S times as large as these classical ones.", "With a U the couplings and magnons may still be too strong. Classical spins order too low, which can hide that in the temperature.", "The values leave out spin–orbit coupling.", "The remaining notes are on the crystal's structure and ground state.", "In our tests on five chlorides and bromides, the gap in r²SCAN with a U was up to 1.5 eV too narrow. We have tested no fluoride, whose gap may be several eV too narrow.", "r²SCAN+U can choose the wrong magnetic order, or give one to a crystal that really has none.", "With a U, an order of the d orbitals can distort a crystal far more than it really does."], "caution": "Some of these results are doubtful; see the notes after them.", "values": {"neel_temperature_K": null}, "structure": {"cell": {"a": 5.148, "b": 5.263, "c": 5.566, "alpha": 63.34, "beta": 64.61, "gamma": 60.79}, "sites": [["Cu", "1a", 0, 0, 0], ["Te", "1h", 0.5, 0.5, 0.5], ["F", "2i", 0.1182, 0.3817, 0.75], ["F", "2i", 0.2352, 0.893, 0.2406], ["F", "2i", 0.3883, 0.7536, 0.7485]], "relaxed_in": "r²SCAN+U (U = 3 eV on Cu)", "starting_structure": "a calculated one from the Alexandria database"}, "ground_state": {"method": "r²SCAN+U", "program": "dft", "energy_above_hull_meV_per_atom": 119, "magnetic_order": "antiferromagnetic"}, "notes_on_the_results": {"notes": ["Without a U, this fit gave KCuF₃ five times its measured temperature, so with spins on Cu none of the figures below is given as a value.", "They are fitted to E = −Σ J e·e over pairs of unit vectors, so a positive J favours parallel spins. There are 7 couplings, out to 7.6 Å, which take in those of longer bonds. The fit misses the energies by 0.01 meV per spin, where those energies span 5.6 meV per spin. The spins are Cu 1.0 μB, by the orders' net moments.", "The chief couplings in meV, each with the first atom's number of such neighbours and how their spins lie: Cu–Cu −0.65 (2 at 5.15 Å, opposed), −0.59 (2 at 5.27 Å, opposed), −0.23 (2 at 5.27 Å, parallel), −0.33 (2 at 5.57 Å, parallel), −0.30 (2 at 5.69 Å, parallel), −0.03 (2 at 5.74 Å, opposed), −1.53 (2 at 7.55 Å, opposed).", "All of one atom's couplings add up to: Cu +3.88 meV. In such a sum each counts as positive where it favours this order. In the model, parallel spins lie 5.6 meV per spin above this order, with the structure held.", "Cooled in UppASD, the model ends in a spiral or canted state, 0.06 meV per spin below this order. That gain is 3.0% of the cooled state's energy. In that state the Cu–Cu pairs at 5.27 Å that are opposed in this order have a mean cosine of −0.48, and the Cu–Cu pairs at 5.27 Å that are parallel in this order have a mean cosine of −0.14.", "In a classical Monte Carlo (UppASD) the cooled state orders at 6.8 K, against 15 K in mean field. That state isn't the collinear order that was calculated. The Curie–Weiss temperature is −28 K for these classical spins.", "The remaining notes are on the crystal's structure and ground state.", "The crystal's relaxation began in space group R-3 with 8 atoms in the primitive cell, and didn't keep that symmetry."]}, "run_times": {"this_property": ["r²SCAN+U single point, 17 runs (spin-polarised): from 8 s (16 atoms, 48 k-points) to 18 s (32 atoms, 24 k-points) on 16 vCPUs (AMD EPYC), summing to 4.2 min.", "UppASD, classical Heisenberg Monte Carlo temperature scan with the model's ground state (2 spins and 14 couplings per cell, supercells of some thousands of spins): 2.4 min on 16 vCPUs (AMD EPYC).", "Together these used 1.8 vCPU-hours."]}}